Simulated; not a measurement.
{"formula": "MnHP2O7", "space_group": "P2_1/c", "property": "surface energy and band edges", "of": {"face": "(0 0 1)", "termination": "Mn, with HO4 at 0.77 Å beneath it as cut"}, "method": {"name": "r²SCAN+U (U = 1.7 eV on Mn) on a slab, with HSE06 for the band edges that are marked so", "program": "dft", "known_error": "Magnets with a gap are untested, and on ten faces of other crystals ionisation energies were on average 0.8 eV too low in r²SCAN and 0.4 eV off in HSE06, and up to 1.7 and 1.1 too low. No slab in those tests had a U."}, "notes": ["The slab was started in the crystal's magnetic order, and no other was tried at the face.", "The band edges are the crystal's own, and leave out the face's states in the gap.", "The moments are sizes, for each element's outermost atoms, however deep those lie. Each is within a sphere whose radius is about 0.4 of its atom's shortest bond, so a change in that bond at the face changes the value by that alone.", "The cut parts a slightly buckled plane of atoms, and a face that ends in the whole plane can have very different values.", "The cut breaks 9.6 Mn–O (1.89 to 2.46 Å) bonds per nm², for the two new faces together.", "The slab is bare and stoichiometric. A learned potential (PET-OMat) chose its cut and starting positions, from which r²SCAN+U relaxed it, with its middle held. A reconstruction may have been missed.", "The remaining notes are on the crystal's structure and ground state.", "In our tests on oxides, the gap in r²SCAN with a U missed measured ones by 0.5 eV on average, and was about as often too wide as too narrow.", "r²SCAN+U can choose the wrong magnetic order, or give one to a crystal that really has none."], "caution": "Some of these results are doubtful; see the notes after them.", "structure": {"cell": {"a": 4.943, "b": 12.65, "c": 8.598, "beta": 113.48}, "sites": [["Mn", "4e", 0.133, 0.1265, 0.0059], ["H", "4e", 0.4835, 0.1708, 0.609], ["P", "4e", 0.1777, 0.6762, 0.2415], ["P", "4e", 0.4024, 0.0377, 0.7516], ["O", "4e", 0.0762, 0.1499, 0.2084], ["O", "4e", 0.0915, 0.7486, 0.5929], ["O", "4e", 0.1904, 0.0999, 0.8035], ["O", "4e", 0.254, 0.5694, 0.1652], ["O", "4e", 0.3065, 0.5123, 0.5974], ["O", "4e", 0.4534, 0.0916, 0.6063], ["O", "4e", 0.4586, 0.709, 0.388]], "relaxed_in": "r²SCAN+U (U = 1.7 eV on Mn)", "starting_structure": "a measured one from the Crystallography Open Database", "slab": {"atoms": 264, "thickness_A": 23.7, "surface_cell": {"a": 9.89, "b": 12.65, "gamma": 90.0}}}, "values": {"surface_energy_J_per_m2": 0.61, "ionisation_energy_eV": 8.22, "electron_affinity_eV": 6.06, "ionisation_energy_hse06_eV": 9.2, "electron_affinity_hse06_eV": 5.44, "gap_at_face_eV": 1.64, "filled_surface_states_above_valence_top_eV": 0.52, "tensile_surface_stress_averaged_over_directions_N_per_m": -0.9, "outer_atoms_move_out_from_slab_middle_A": {"Mn": -0.82}, "moment_within_spheres_of_topmost_atoms_μB": {"Mn": 3.23}, "their_moment_within_spheres_in_the_crystal_μB": {"Mn": 3.32}}, "ground_state": {"method": "r²SCAN+U", "program": "dft", "energy_above_hull_meV_per_atom": 0, "magnetic_order": "antiferromagnetic"}, "notes_on_the_results": {"notes": ["Relaxing forms new H–O bonds of 1.04 Å.", "It moves O atoms by up to 1.5 Å, so the values are of a face that has rearranged, and may no longer end as it was cut.", "In HSE06 the crystal and the slab may have their open shells in different states, so its band edges are less sure.", "In the slab's middle, the orbitals that have a U started from the crystal's own filling. Near its faces they went on from a thinner slab's, which had started from that too. The free atoms were slightly shaken. Some or all of the outer Mn ions ended in another filling than the crystal's. The outer ions' other fillings weren't searched, and one may lie lower.", "Another cut of this face gives 0.64 J/m²."]}, "run_times": {"this_property": ["The learned potential PET-OMat, first guess at the structure, which DFT may not use (88 atoms): 26 s on 4 vCPUs (AMD EPYC).", "The learned potential PET-OMat, screening and relaxations of candidate slabs, 6 runs: from 8 s (at most 96 atoms) to 14 min (at most 200 atoms, 4 faces) on 16 vCPUs (Intel Xeon), summing to 33 min.", "r²SCAN+U relaxation in a fixed cell, 10 runs (spin-polarised): from 4.0 min (88 atoms, 24 k-points, 7 steps) to 44 min (176 atoms, 4 k-points, cell with vacuum, 35 steps) on 16 vCPUs, summing to 2.7 h.", "r²SCAN+U single point, 14 runs (spin-polarised): from 41 s (88 atoms, 18 k-points) to 19 min (264 atoms, 6 k-points, cell with vacuum) on 16 vCPUs (Intel Xeon), summing to 94 min.", "r²SCAN+U single point with band energies, 4 runs (spin-polarised): from 31 s (88 atoms, 8 k-points, bands at 1 k-point) to 32 min (264 atoms, 6 k-points, bands at 17 k-points, cell with vacuum) on 16 vCPUs (Intel Xeon), summing to 84 min.", "HSE06 single point with band energies (88 atoms, 4 k-points, bands at 1 k-point, spin-polarised): 1.7 min on 32 vCPUs (Intel Xeon).", "HSE06 single point, 3 runs (176 atoms, 2 k-points, spin-polarised, cell with vacuum): 3.5 to 4.7 h each on 32 vCPUs (Intel Xeon), summing to 12 h.", "Together these used 475 vCPU-hours.", "These runs were for 4 cuts of its faces together."]}}